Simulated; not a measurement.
{"formula": "SnNb2O6", "space_group": "C2/c", "property": "electronic permittivity and Born charges", "method": {"name": "HSE06 perturbation theory, with the ions held, on the structure from r²SCAN", "program": "dft", "known_error": "In our tests of HSE06 on 19 crystals without moments, the electronic permittivity was typically 2% from the measured one, and at worst 35% too low."}, "notes": ["The indices and the reflectance, at normal incidence, hold well below the gap and above the vibrations, and the polarisability is by Clausius and Mossotti's relation. A single permittivity is a mean over directions, and the single index and the reflectance follow from the mean electronic permittivity. The principal indices are listed lowest first, and the birefringence is their spread.", "Tensors have x along a and y in the plane of a and b, and a Born tensor is that of the atom at its site's listed position, with a row for each direction of the field. An element's sites are numbered in the structure's order.", "The structure's stability wasn't tested in HSE06.", "The values leave out spin–orbit coupling.", "The remaining notes are on the crystal's structure and ground state.", "The gap in r²SCAN is typically 20 to 30% too narrow, by our tests."], "values": {"electronic_permittivity": 5.73, "refractive_index": 2.39, "principal_refractive_indices": [2.28, 2.364, 2.53], "birefringence": 0.25, "reflectance_below_the_gap": 0.169, "electronic_polarisability_Å3_per_formula_unit": 17.1, "electronic_permittivity_tensor": [[5.85, 0, 0.6], [0, 5.59, 0], [0.6, 0, 5.75]], "born_charges_e": [{"site": "Sn", "mean": 3.54, "tensor": [[3.95, 0, 0.47], [0, 3.27, 0], [0.42, 0, 3.4]]}, {"site": "Nb", "mean": 7.29, "tensor": [[6.91, 0.04, 0.9], [-0.28, 7.63, 0.34], [0.94, -0.31, 7.32]]}, {"site": "O1", "mean": -2.99, "tensor": [[-4.12, -1.46, -0.88], [-1.57, -2.5, 0.22], [-1.02, 0.59, -2.34]]}, {"site": "O2", "mean": -2.95, "tensor": [[-1.5, 0.14, 0.05], [0.39, -3.41, -2.22], [0.32, -2.45, -3.94]]}, {"site": "O3", "mean": -3.12, "tensor": [[-3.26, -1.59, -0.3], [-1.1, -3.35, -1.54], [-0.45, -1.41, -2.74]]}]}, "structure": {"cell": {"a": 17.168, "b": 4.892, "c": 5.586, "beta": 91.39}, "sites": [["Sn", "4e", 0, 0.2273, 0.25], ["Nb", "8f", 0.1699, 0.2407, 0.6749], ["O", "8f", 0.0729, 0.0804, 0.5929], ["O", "8f", 0.1435, 0.4602, 0.9269], ["O", "8f", 0.2191, 0.0609, 0.3508]], "relaxed_in": "r²SCAN", "starting_structure": "a measured one from the Crystallography Open Database"}, "ground_state": {"method": "r²SCAN", "program": "dft", "energy_above_hull_meV_per_atom": 0, "magnetic_order": "none"}, "notes_on_the_results": {"notes": ["The field's k-mesh was a little too coarse. So the response is corrected by two thirds of the change that r²SCAN shows from that mesh to a converged one, since HSE06's electronic permittivity changed by about that share in our tests. Uncorrected, its mean is 5.65."]}, "run_times": {"this_property": ["HSE06 single point (18 atoms, 25 k-points): 33 s on 16 vCPUs (AMD EPYC).", "HSE06 DFPT permittivity and Born charges with their ground state (18 atoms, 25 k-points): 8.7 min on 16 vCPUs (AMD EPYC).", "r²SCAN DFPT permittivity and Born charges with their ground state, 2 runs (18 atoms): 89 s (25 k-points) and 8.7 min (72 k-points, 576-point k-mesh for the field's response in a reduced basis) on 16 vCPUs.", "Together these used 5.2 vCPU-hours."]}}